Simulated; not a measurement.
{"formula": "Pt2Ag3Zn4", "space_group": "C2/m", "property": "Bader charges", "method": {"name": "r²SCAN, with Bader's analysis of the density", "program": "our DFT code", "known_error": "In our tests on over 100 crystals, our DFT code's and VASP's mean charges of an element differed by 0.01 e in the median, and by about 0.3 e at most, in perchlorates, where our DFT code's match a calculation with all the electrons."}, "notes": ["Sites are numbered by element in the order of the structure's list, and are given only where an element's atoms differ by 0.05 e or more.", "A Bader charge is not an oxidation state: in a salt it's usually smaller, and in an alloy it also counts how the atoms share the space.", "Our own script averages the atoms' charges, and gives any maximum of the density on a bond between two like atoms of a non-metal or metalloid to those atoms.", "Electrons between the atoms, as in an electride, count as an atom's unless the density has a maximum there.", "The values leave out spin–orbit coupling."], "values": {"mean_charges_e": {"Pt": -0.9, "Ag": -0.06, "Zn": 0.49}, "charges_of_unlike_sites_e": {"Zn1": 0.45, "Zn2": 0.53}, "mean_basin_volumes_Å3": {"Pt": 20.2, "Ag": 16.1, "Zn": 11.7}}, "structure": {"cell": {"a": 8.088, "b": 4.087, "c": 8.327, "beta": 99.52}, "sites": [["Pt", "4i", 0.3359, 0, 0.7883], ["Ag", "2a", 0, 0, 0], ["Ag", "4i", 0.3335, 0, 0.4315], ["Zn", "4i", 0.0016, 0, 0.3258], ["Zn", "4i", 0.3327, 0, 0.1094]], "relaxed_in": "r²SCAN", "starting_structure": "a calculated one from the Alexandria database"}, "ground_state": {"method": "r²SCAN", "program": "our DFT code", "energy_above_hull_meV_per_atom": 63, "magnetic_order": "none"}, "run_times": {"this_property": ["Our DFT code, r²SCAN single point with Bader charges (9 atoms, 648 k-points): 15 s on 16 vCPUs (AMD EPYC)."]}}